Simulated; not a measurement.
{"material": "amorphous Ta₀.₆Si₀.₄O₂.₃ on GaN", "family": "amorphous insulators on GaN and silicon carbide", "design": {"channel": "GaN", "host": "Ta", "guest": "Si", "share": 0.4, "nitrogen": 0}, "what": "one periodic stack of amorphous Ta₀.₆Si₀.₄O₂.₃ and GaN(0001), with two interfaces", "formula": "Ga120Ta20H18N120O85Si13", "method": "Quenched from the melt with the learned potential PET-MAD, and partly relaxed in r²SCAN with the channel's inner planes held. The barriers use this stack's line-up, HSE06 edges for the channel, and dielectric-dependent PBE0 edges for the vibrating glass. The channel is two mirrored halves, whose backs are capped with hydrogen and face each other across a gap.", "check_against_measurements": {"summary": "Barriers for holes were compared with 18 photoemission values from three groups, mostly of simple oxides on GaN. A change of insulator within one group's values was 0.63 eV off, against 1.03 eV for predicting no change, but among the metal oxides alone it was hardly better than predicting no change. Barriers for electrons failed the same check (1.6 eV off, no better than no change), and oxynitrides, the interface's own dipole and the other properties are unchecked.", "properties": {"barrier for holes": {"bar": "missed, with an error in a change of 0.63 eV, where 0.5 was allowed and predicting no change gives 1.03", "least_change_taken_as_resolved": "0.65 eV"}}, "failed": {"barrier for electrons": "an error in a change of 1.63 eV, against a bar of 0.50 and 1.60 for predicting no change"}}, "known_limit": "Against 12 measured cases on GaN and SiC, ten of this method's conduction edges were within about 0.8 eV, as often high as low. MgO's was about 3 eV too low, and that of an oxide of Al and Ti 1.5 eV too high. So a change in the barrier for electrons between insulators was no better than predicting none.", "caveats": ["By our own rule, a cell is partly crystallised if its cations' strongest Bragg peak is over half a perfect crystal's. Glassy ones have 0.15 to 0.4 of it, and some lie between.", "The hybrid's gaps of these glasses can miss those of real films by about 2 eV either way. Silica's is 9.9 eV against a measured 8.9 (Afanas'ev and Stesmans, 2000), and MgO's barriers on GaN are 2.3 eV for holes and 0.1 for electrons, against a measured 1.2 and 2.8 (Supardan and colleagues, 2019)."], "against_photoemission": "This very pair wasn't compared. In the check's Ta₂O₅ on GaN, the insulator's conduction edge over the channel's valence edge is 0.78 eV above one group's measured value, and the barrier for holes is 0.44 eV above one group's measured value. This design may miss by another amount.", "quench_ps": 13.8, "partly_crystallised": false, "strongest_bragg_peak_of_the_cations": 0.333, "barriers_ev": {"electrons": 2.066, "holes": 1.156}, "r2scan_gap_at_one_k_point_ev": 2.418, "largest_force_left_ev_angstrom": 0.056, "structure_from_learned_potential": {"lattice_angstrom": [[9.567, 5.524, 0.0], [-9.567, 5.524, 0.0], [0.0, 0.0, 46.83]], "sites_fractional": [["Ga", 0.0068, 0.5088, 0.6], ["Ga", 0.1703, 0.8404, 0.5982], ["Ga", 0.9999, 0.9993, 0.5981], ["Ga", 0.168, 0.3349, 0.5994], ["Ga", 0.3405, 0.6706, 0.5987], ["Ga", 0.3323, 0.1659, 0.6007], ["Ga", 0.5006, 0.5016, 0.5926], ["Ga", 0.6708, 0.8377, 0.5976], ["Ga", 0.5006, 0.9987, 0.5989], ["Ga", 0.6698, 0.3364, 0.6007], ["Ga", 0.8397, 0.6667, 0.5986], ["Ga", 0.831, 0.1658, 0.6006], ["N", 0.1743, 0.6731, 0.5853], ["N", 0.3383, 0.0055, 0.5851], ["N", 0.1677, 0.1683, 0.5858], ["N", 0.3342, 0.5015, 0.5845], ["N", 0.5057, 0.8363, 0.5841], ["N", 0.4998, 0.333, 0.5865], ["N", 0.6698, 0.667, 0.5852], ["N", 0.8373, 0.0057, 0.5847], ["N", 0.6662, 0.169, 0.5863], ["N", 0.836, 0.4992, 0.5856], ["N", 0.0016, 0.8344, 0.584], ["N", 0.9995, 0.336, 0.5874], ["Ga", 0.1675, 0.6676, 0.5438], ["Ga", 0.3341, 0.0006, 0.5438], ["Ga", 0.1669, 0.1668, 0.5441], ["Ga", 0.332, 0.5003, 0.5428], ["Ga", 0.5006, 0.8339, 0.5432], ["Ga", 0.4999, 0.3311, 0.5436], ["Ga", 0.6687, 0.6681, 0.5429], ["Ga", 0.8344, 0.0016, 0.5435], ["Ga", 0.6667, 0.1668, 0.5444], ["Ga", 0.8338, 0.4996, 0.544], ["Ga", 0.0005, 0.8337, 0.5431], ["Ga", 0.9992, 0.3335, 0.5447], ["N", 0.0, 0.5, 0.53], ["N", 0.1667, 0.8333, 0.53], ["N", 0.0, 0.0, 0.53], ["N", 0.1667, 0.3333, 0.53], ["N", 0.3333, 0.6667, 0.53], ["N", 0.3333, 0.1667, 0.53], ["N", 0.5, 0.5, 0.53], ["N", 0.6667, 0.8333, 0.53], ["N", 0.5, 0.0, 0.53], ["N", 0.6667, 0.3333, 0.53], ["N", 0.8333, 0.6667, 0.53], ["N", 0.8333, 0.1667, 0.53], ["Ga", 0.0, 0.5, 0.4882], ["Ga", 0.1667, 0.8333, 0.4882], ["Ga", 0.0, 0.0, 0.4882], ["Ga", 0.1667, 0.3333, 0.4882], ["Ga", 0.3333, 0.6667, 0.4882], ["Ga", 0.3333, 0.1667, 0.4882], ["Ga", 0.5, 0.5, 0.4882], ["Ga", 0.6667, 0.8333, 0.4882], ["Ga", 0.5, 0.0, 0.4882], ["Ga", 0.6667, 0.3333, 0.4882], ["Ga", 0.8333, 0.6667, 0.4882], ["Ga", 0.8333, 0.1667, 0.4882], ["N", 0.1667, 0.6667, 0.4745], ["N", 0.3333, 1.0, 0.4745], ["N", 0.1667, 0.1667, 0.4745], ["N", 0.3333, 0.5, 0.4745], ["N", 0.5, 0.8333, 0.4745], ["N", 0.5, 0.3333, 0.4745], ["N", 0.6667, 0.6667, 0.4745], ["N", 0.8333, 1.0, 0.4745], ["N", 0.6667, 0.1667, 0.4745], ["N", 0.8333, 0.5, 0.4745], ["N", 0.0, 0.8333, 0.4745], ["N", 1.0, 0.3333, 0.4745], ["Ga", 0.1667, 0.6667, 0.4328], ["Ga", 0.3333, 1.0, 0.4328], ["Ga", 0.1667, 0.1667, 0.4328], ["Ga", 0.3333, 0.5, 0.4328], ["Ga", 0.5, 0.8333, 0.4328], ["Ga", 0.5, 0.3333, 0.4328], ["Ga", 0.6667, 0.6667, 0.4328], ["Ga", 0.8333, 1.0, 0.4328], ["Ga", 0.6667, 0.1667, 0.4328], ["Ga", 0.8333, 0.5, 0.4328], ["Ga", 0.0, 0.8333, 0.4328], ["Ga", 1.0, 0.3333, 0.4328], ["N", 0.0, 0.5, 0.4191], ["N", 0.1667, 0.8333, 0.4191], ["N", 0.0, 0.0, 0.4191], ["N", 0.1667, 0.3333, 0.4191], ["N", 0.3333, 0.6667, 0.4191], ["N", 0.3333, 0.1667, 0.4191], ["N", 0.5, 0.5, 0.4191], ["N", 0.6667, 0.8333, 0.4191], ["N", 0.5, 0.0, 0.4191], ["N", 0.6667, 0.3333, 0.4191], ["N", 0.8333, 0.6667, 0.4191], ["N", 0.8333, 0.1667, 0.4191], ["Ga", 0.0, 0.5, 0.3773], ["Ga", 0.1667, 0.8333, 0.3773], ["Ga", 0.0, 0.0, 0.3773], ["Ga", 0.1667, 0.3333, 0.3773], ["Ga", 0.3333, 0.6667, 0.3773], ["Ga", 0.3333, 0.1667, 0.3773], ["Ga", 0.5, 0.5, 0.3773], ["Ga", 0.6667, 0.8333, 0.3773], ["Ga", 0.5, 0.0, 0.3773], ["Ga", 0.6667, 0.3333, 0.3773], ["Ga", 0.8333, 0.6667, 0.3773], ["Ga", 0.8333, 0.1667, 0.3773], ["N", 0.1667, 0.6667, 0.3636], ["N", 0.3333, 1.0, 0.3636], ["N", 0.1667, 0.1667, 0.3636], ["N", 0.3333, 0.5, 0.3636], ["N", 0.5, 0.8333, 0.3636], ["N", 0.5, 0.3333, 0.3636], ["N", 0.6667, 0.6667, 0.3636], ["N", 0.8333, 1.0, 0.3636], ["N", 0.6667, 0.1667, 0.3636], ["N", 0.8333, 0.5, 0.3636], ["N", 0.0, 0.8333, 0.3636], ["N", 1.0, 0.3333, 0.3636], ["H", 0.3333, 1.0, 0.3418], ["H", 0.1667, 0.1667, 0.3418], ["H", 0.3333, 0.5, 0.3418], ["H", 0.5, 0.8333, 0.3418], ["H", 0.6667, 0.6667, 0.3418], ["H", 0.6667, 0.1667, 0.3418], ["H", 0.8333, 0.5, 0.3418], ["H", 0.0, 0.8333, 0.3418], ["H", 1.0, 0.3333, 0.3418], ["Ga", 0.0024, 0.5059, 0.0001], ["Ga", 0.1617, 0.8327, 0.9997], ["Ga", 0.999, 0.9988, 0.9986], ["Ga", 0.1686, 0.3419, 0.9994], ["Ga", 0.3336, 0.6749, 0.001], ["Ga", 0.3337, 0.1674, 0.0068], ["Ga", 0.5007, 0.5016, 0.0018], ["Ga", 0.6656, 0.8324, 0.9972], ["Ga", 0.5053, 0.0046, 0.9993], ["Ga", 0.6714, 0.3368, 0.0019], ["Ga", 0.833, 0.6685, 0.0001], ["Ga", 0.8329, 0.1658, 0.0008], ["N", 0.167, 0.6718, 0.0153], ["N", 0.3327, 0.999, 0.0129], ["N", 0.1663, 0.1706, 0.0125], ["N", 0.3351, 0.5064, 0.014], ["N", 0.5049, 0.8389, 0.0133], ["N", 0.5014, 0.3336, 0.0147], ["N", 0.6662, 0.6681, 0.0135], ["N", 0.8331, 0.9975, 0.0127], ["N", 0.6686, 0.1695, 0.0153], ["N", 0.8351, 0.5046, 0.0142], ["N", 0.9994, 0.8356, 0.0143], ["N", 0.0006, 0.3356, 0.0131], ["Ga", 0.1666, 0.6673, 0.0559], ["Ga", 0.3333, 0.9975, 0.0557], ["Ga", 0.1644, 0.1668, 0.0556], ["Ga", 0.3333, 0.5012, 0.0555], ["Ga", 0.5016, 0.8343, 0.0549], ["Ga", 0.5019, 0.3346, 0.0566], ["Ga", 0.6675, 0.6681, 0.0552], ["Ga", 0.8326, 0.9988, 0.0547], ["Ga", 0.667, 0.1667, 0.0559], ["Ga", 0.8345, 0.5014, 0.0556], ["Ga", 0.0001, 0.8335, 0.0554], ["Ga", 0.9997, 0.3339, 0.055], ["N", 0.0, 0.5, 0.0691], ["N", 0.1667, 0.8333, 0.0691], ["N", 0.0, 0.0, 0.0691], ["N", 0.1667, 0.3333, 0.0691], ["N", 0.3333, 0.6667, 0.0691], ["N", 0.3333, 0.1667, 0.0691], ["N", 0.5, 0.5, 0.0691], ["N", 0.6667, 0.8333, 0.0691], ["N", 0.5, 0.0, 0.0691], ["N", 0.6667, 0.3333, 0.0691], ["N", 0.8333, 0.6667, 0.0691], ["N", 0.8333, 0.1667, 0.0691], ["Ga", 0.0, 0.5, 0.1109], ["Ga", 0.1667, 0.8333, 0.1109], ["Ga", 0.0, 0.0, 0.1109], ["Ga", 0.1667, 0.3333, 0.1109], ["Ga", 0.3333, 0.6667, 0.1109], ["Ga", 0.3333, 0.1667, 0.1109], ["Ga", 0.5, 0.5, 0.1109], ["Ga", 0.6667, 0.8333, 0.1109], ["Ga", 0.5, 0.0, 0.1109], ["Ga", 0.6667, 0.3333, 0.1109], ["Ga", 0.8333, 0.6667, 0.1109], ["Ga", 0.8333, 0.1667, 0.1109], ["N", 0.1667, 0.6667, 0.1246], ["N", 0.3333, 1.0, 0.1246], ["N", 0.1667, 0.1667, 0.1246], ["N", 0.3333, 0.5, 0.1246], ["N", 0.5, 0.8333, 0.1246], ["N", 0.5, 0.3333, 0.1246], ["N", 0.6667, 0.6667, 0.1246], ["N", 0.8333, 1.0, 0.1246], ["N", 0.6667, 0.1667, 0.1246], ["N", 0.8333, 0.5, 0.1246], ["N", 0.0, 0.8333, 0.1246], ["N", 1.0, 0.3333, 0.1246], ["Ga", 0.1667, 0.6667, 0.1664], ["Ga", 0.3333, 1.0, 0.1664], ["Ga", 0.1667, 0.1667, 0.1664], ["Ga", 0.3333, 0.5, 0.1664], ["Ga", 0.5, 0.8333, 0.1664], ["Ga", 0.5, 0.3333, 0.1664], ["Ga", 0.6667, 0.6667, 0.1664], ["Ga", 0.8333, 1.0, 0.1664], ["Ga", 0.6667, 0.1667, 0.1664], ["Ga", 0.8333, 0.5, 0.1664], ["Ga", 0.0, 0.8333, 0.1664], ["Ga", 1.0, 0.3333, 0.1664], ["N", 0.0, 0.5, 0.18], ["N", 0.1667, 0.8333, 0.18], ["N", 0.0, 0.0, 0.18], ["N", 0.1667, 0.3333, 0.18], ["N", 0.3333, 0.6667, 0.18], ["N", 0.3333, 0.1667, 0.18], ["N", 0.5, 0.5, 0.18], ["N", 0.6667, 0.8333, 0.18], ["N", 0.5, 0.0, 0.18], ["N", 0.6667, 0.3333, 0.18], ["N", 0.8333, 0.6667, 0.18], ["N", 0.8333, 0.1667, 0.18], ["Ga", 0.0, 0.5, 0.2218], ["Ga", 0.1667, 0.8333, 0.2218], ["Ga", 0.0, 0.0, 0.2218], ["Ga", 0.1667, 0.3333, 0.2218], ["Ga", 0.3333, 0.6667, 0.2218], ["Ga", 0.3333, 0.1667, 0.2218], ["Ga", 0.5, 0.5, 0.2218], ["Ga", 0.6667, 0.8333, 0.2218], ["Ga", 0.5, 0.0, 0.2218], ["Ga", 0.6667, 0.3333, 0.2218], ["Ga", 0.8333, 0.6667, 0.2218], ["Ga", 0.8333, 0.1667, 0.2218], ["N", 0.1667, 0.6667, 0.2355], ["N", 0.3333, 1.0, 0.2355], ["N", 0.1667, 0.1667, 0.2355], ["N", 0.3333, 0.5, 0.2355], ["N", 0.5, 0.8333, 0.2355], ["N", 0.5, 0.3333, 0.2355], ["N", 0.6667, 0.6667, 0.2355], ["N", 0.8333, 1.0, 0.2355], ["N", 0.6667, 0.1667, 0.2355], ["N", 0.8333, 0.5, 0.2355], ["N", 0.0, 0.8333, 0.2355], ["N", 1.0, 0.3333, 0.2355], ["H", 0.3333, 1.0, 0.2573], ["H", 0.1667, 0.1667, 0.2573], ["H", 0.3333, 0.5, 0.2573], ["H", 0.5, 0.8333, 0.2573], ["H", 0.6667, 0.6667, 0.2573], ["H", 0.6667, 0.1667, 0.2573], ["H", 0.8333, 0.5, 0.2573], ["H", 0.0, 0.8333, 0.2573], ["H", 1.0, 0.3333, 0.2573], ["O", 0.548, 0.387, 0.8612], ["Si", 0.6586, 0.4994, 0.8837], ["O", 0.6429, 0.804, 0.958], ["O", 0.018, 0.8281, 0.6776], ["O", 0.7169, 0.8474, 0.6352], ["O", 0.8052, 0.5218, 0.8169], ["O", 0.8198, 0.6318, 0.7139], ["O", 0.6111, 0.3798, 0.7768], ["O", 0.5862, 0.16, 0.6793], ["O", 0.4993, 0.5314, 0.8197], ["O", 0.8402, 0.9062, 0.6934], ["O", 0.0042, 0.6848, 0.9158], ["Ta", 0.4088, 0.3449, 0.8316], ["Ta", 0.6112, 0.7418, 0.9204], ["O", 0.2741, 0.3095, 0.7994], ["O", 0.2677, 0.3013, 0.8584], ["O", 0.0376, 0.2019, 0.9018], ["O", 0.4879, 0.7631, 0.845], ["Si", 0.9704, 0.4234, 0.7001], ["Si", 0.9155, 0.2948, 0.7636], ["O", 0.2644, 0.0513, 0.7606], ["Ta", 0.0906, 0.7071, 0.6647], ["O", 0.9893, 0.5956, 0.859], ["Ta", 0.6818, 0.0625, 0.6713], ["O", 0.0068, 0.9807, 0.9599], ["O", 0.0583, 0.8315, 0.738], ["Ta", 0.4089, 0.0136, 0.8917], ["Ta", 0.9565, 0.4996, 0.8941], ["Si", 0.6667, 0.5657, 0.7006], ["O", 0.2266, 0.0408, 0.7028], ["O", 0.0505, 0.3305, 0.7826], ["O", 0.6442, 0.8007, 0.7921], ["Si", 0.2156, 0.4009, 0.7847], ["O", 0.2819, 0.5526, 0.7988], ["O", 0.5523, 0.87, 0.6791], ["O", 0.7875, 0.1065, 0.8758], ["O", 0.9552, 0.3696, 0.7326], ["O", 0.0339, 0.5485, 0.9626], ["O", 0.9801, 0.3693, 0.8698], ["Ta", 0.3833, 0.406, 0.7248], ["O", 0.8137, 0.8065, 0.9094], ["O", 0.5968, 0.867, 0.898], ["O", 0.4082, 0.6099, 0.9226], ["O", 0.7598, 0.4489, 0.8975], ["Si", 0.1656, 0.325, 0.6694], ["O", 0.7589, 0.868, 0.8542], ["O", 0.0321, 0.0551, 0.8557], ["O", 0.1748, 0.871, 0.6369], ["O", 0.2726, 0.4281, 0.751], ["O", 0.0653, 0.3748, 0.6831], ["Ta", 0.4707, 0.6887, 0.8095], ["Si", 0.8934, 0.7256, 0.7424], ["O", 0.6937, 0.3437, 0.9628], ["Ta", 0.1762, 0.6891, 0.9394], ["O", 0.8019, 0.1064, 0.7017], ["O", 0.3112, 0.3974, 0.6885], ["Si", 0.1498, 0.001, 0.7346], ["Ta", 0.6165, 0.957, 0.7779], ["O", 0.0425, 0.5918, 0.6981], ["O", 0.0412, 0.5683, 0.6376], ["O", 0.797, 0.1405, 0.6395], ["O", 0.3072, 0.0909, 0.8776], ["Ta", 0.1611, 0.0286, 0.6638], ["O", 0.2005, 0.3681, 0.6369], ["Ta", 0.1711, 0.1543, 0.8863], ["Ta", 0.4498, 0.1867, 0.7731], ["O", 0.1999, 0.3751, 0.9608], ["Si", 0.8874, 0.6323, 0.8413], ["Si", 0.7758, 0.4667, 0.7841], ["O", 0.661, 0.6471, 0.6732], ["Ta", 0.6447, 0.9568, 0.8546], ["Ta", 0.3526, 0.4325, 0.9372], ["O", 0.2823, 0.7794, 0.6738], ["O", 0.9749, 0.8009, 0.8375], ["O", 0.6621, 0.3548, 0.6389], ["O", 0.321, 0.7158, 0.9638], ["O", 0.6063, 0.4034, 0.6918], ["O", 0.107, 0.1609, 0.6746], ["O", 0.8304, 0.1247, 0.761], ["O", 0.4227, 0.2753, 0.7379], ["O", 0.586, 0.5541, 0.906], ["Ta", 0.6878, 0.1972, 0.9434], ["O", 0.1369, 0.8317, 0.9597], ["O", 0.4228, 0.1964, 0.8129], ["O", 0.8631, 0.6792, 0.6372], ["O", 0.4882, 0.4634, 0.9634], ["O", 0.3019, 0.8538, 0.9128], ["O", 0.864, 0.6103, 0.7665], ["O", 0.6447, 0.9051, 0.7411], ["O", 0.4865, 0.9876, 0.8594], ["O", 0.8085, 0.1502, 0.9623], ["O", 0.5672, 0.1506, 0.9097], ["Ta", 0.8273, 0.8075, 0.6587], ["O", 0.6843, 0.0297, 0.8175], ["O", 0.5575, 0.5663, 0.7244], ["O", 0.1344, 0.5511, 0.9107], ["O", 0.9953, 0.9738, 0.6373], ["O", 0.389, 0.6849, 0.6362], ["O", 0.5283, 0.0516, 0.9618], ["O", 0.8254, 0.3701, 0.6829], ["O", 0.5469, 0.0937, 0.7691], ["O", 0.0452, 0.0682, 0.736], ["O", 0.4947, 0.9637, 0.6376], ["Si", 0.9197, 0.2353, 0.8907], ["O", 0.3031, 0.2702, 0.9161], ["Ta", 0.8402, 0.9859, 0.7294], ["Ta", 0.9698, 0.8246, 0.9372], ["Ta", 0.9156, 0.8743, 0.8686], ["O", 0.8617, 0.299, 0.9159], ["O", 0.8315, 0.358, 0.7801], ["O", 0.8368, 0.6916, 0.9612], ["O", 0.0629, 0.9549, 0.9012], ["Si", 0.6698, 0.3269, 0.6721], ["O", 0.8238, 0.8218, 0.748], ["Si", 0.4234, 0.816, 0.6562], ["O", 0.7728, 0.6349, 0.864], ["O", 0.3081, 0.148, 0.6399], ["O", 0.4344, 0.8269, 0.7881]]}, "structure_after_r2scan": {"lattice_angstrom": [[9.567, 5.524, 0.0], [-9.567, 5.524, 0.0], [0.0, 0.0, 46.83]], "sites_fractional": [["Ga", 0.0048, 0.5036, 0.5996], ["Ga", 0.169, 0.8368, 0.5983], ["Ga", 0.9984, 0.9954, 0.5984], ["Ga", 0.1655, 0.3306, 0.5994], ["Ga", 0.3384, 0.6665, 0.5985], ["Ga", 0.3308, 0.1624, 0.6009], ["Ga", 0.4996, 0.4989, 0.5934], ["Ga", 0.6702, 0.8343, 0.5983], ["Ga", 0.4987, 0.994, 0.5992], ["Ga", 0.6675, 0.3317, 0.6007], ["Ga", 0.84, 0.663, 0.5988], ["Ga", 0.8289, 0.1618, 0.6007], ["N", 0.1726, 0.6698, 0.5853], ["N", 0.3372, 0.0022, 0.5853], ["N", 0.1662, 0.1644, 0.5859], ["N", 0.3323, 0.4972, 0.5847], ["N", 0.505, 0.8323, 0.5842], ["N", 0.4983, 0.3301, 0.5866], ["N", 0.6699, 0.664, 0.5857], ["N", 0.836, 0.0019, 0.5849], ["N", 0.664, 0.1646, 0.5863], ["N", 0.8339, 0.4949, 0.5855], ["N", 0.0007, 0.8312, 0.584], ["N", 0.9975, 0.3316, 0.587], ["Ga", 0.1674, 0.6675, 0.5439], ["Ga", 0.3341, 0.0004, 0.5439], ["Ga", 0.1666, 0.1662, 0.5442], ["Ga", 0.3319, 0.4998, 0.543], ["Ga", 0.5008, 0.8337, 0.5434], ["Ga", 0.4996, 0.3309, 0.5438], ["Ga", 0.6686, 0.6678, 0.5433], ["Ga", 0.8343, 0.0012, 0.5437], ["Ga", 0.6663, 0.1661, 0.5445], ["Ga", 0.8335, 0.4991, 0.544], ["Ga", 0.0004, 0.8334, 0.5432], ["Ga", 0.9989, 0.3328, 0.5447], ["N", 0.0, 0.5, 0.53], ["N", 0.1667, 0.8333, 0.53], ["N", 0.0, 0.0, 0.53], ["N", 0.1667, 0.3333, 0.53], ["N", 0.3333, 0.6667, 0.53], ["N", 0.3333, 0.1667, 0.53], ["N", 0.5, 0.5, 0.53], ["N", 0.6667, 0.8333, 0.53], ["N", 0.5, 0.0, 0.53], ["N", 0.6667, 0.3333, 0.53], ["N", 0.8333, 0.6667, 0.53], ["N", 0.8333, 0.1667, 0.53], ["Ga", 0.0, 0.5, 0.4882], ["Ga", 0.1667, 0.8333, 0.4882], ["Ga", 0.0, 0.0, 0.4882], ["Ga", 0.1667, 0.3333, 0.4882], ["Ga", 0.3333, 0.6667, 0.4882], ["Ga", 0.3333, 0.1667, 0.4882], ["Ga", 0.5, 0.5, 0.4882], ["Ga", 0.6667, 0.8333, 0.4882], ["Ga", 0.5, 0.0, 0.4882], ["Ga", 0.6667, 0.3333, 0.4882], ["Ga", 0.8333, 0.6667, 0.4882], ["Ga", 0.8333, 0.1667, 0.4882], ["N", 0.1667, 0.6667, 0.4745], ["N", 0.3333, 1.0, 0.4745], ["N", 0.1667, 0.1667, 0.4745], ["N", 0.3333, 0.5, 0.4745], ["N", 0.5, 0.8333, 0.4745], ["N", 0.5, 0.3333, 0.4745], ["N", 0.6667, 0.6667, 0.4745], ["N", 0.8333, 1.0, 0.4745], ["N", 0.6667, 0.1667, 0.4745], ["N", 0.8333, 0.5, 0.4745], ["N", 0.0, 0.8333, 0.4745], ["N", 1.0, 0.3333, 0.4745], ["Ga", 0.1667, 0.6667, 0.4328], ["Ga", 0.3333, 1.0, 0.4328], ["Ga", 0.1667, 0.1667, 0.4328], ["Ga", 0.3333, 0.5, 0.4328], ["Ga", 0.5, 0.8333, 0.4328], ["Ga", 0.5, 0.3333, 0.4328], ["Ga", 0.6667, 0.6667, 0.4328], ["Ga", 0.8333, 1.0, 0.4328], ["Ga", 0.6667, 0.1667, 0.4328], ["Ga", 0.8333, 0.5, 0.4328], ["Ga", 0.0, 0.8333, 0.4328], ["Ga", 1.0, 0.3333, 0.4328], ["N", 0.0, 0.5, 0.4191], ["N", 0.1667, 0.8333, 0.4191], ["N", 0.0, 0.0, 0.4191], ["N", 0.1667, 0.3333, 0.4191], ["N", 0.3333, 0.6667, 0.4191], ["N", 0.3333, 0.1667, 0.4191], ["N", 0.5, 0.5, 0.4191], ["N", 0.6667, 0.8333, 0.4191], ["N", 0.5, 0.0, 0.4191], ["N", 0.6667, 0.3333, 0.4191], ["N", 0.8333, 0.6667, 0.4191], ["N", 0.8333, 0.1667, 0.4191], ["Ga", 0.0, 0.5, 0.3773], ["Ga", 0.1667, 0.8333, 0.3773], ["Ga", 0.0, 0.0, 0.3773], ["Ga", 0.1667, 0.3333, 0.3773], ["Ga", 0.3333, 0.6667, 0.3773], ["Ga", 0.3333, 0.1667, 0.3773], ["Ga", 0.5, 0.5, 0.3773], ["Ga", 0.6667, 0.8333, 0.3773], ["Ga", 0.5, 0.0, 0.3773], ["Ga", 0.6667, 0.3333, 0.3773], ["Ga", 0.8333, 0.6667, 0.3773], ["Ga", 0.8333, 0.1667, 0.3773], ["N", 0.1667, 0.6667, 0.3636], ["N", 0.3333, 1.0, 0.3636], ["N", 0.1667, 0.1667, 0.3636], ["N", 0.3333, 0.5, 0.3636], ["N", 0.5, 0.8333, 0.3636], ["N", 0.5, 0.3333, 0.3636], ["N", 0.6667, 0.6667, 0.3636], ["N", 0.8333, 1.0, 0.3636], ["N", 0.6667, 0.1667, 0.3636], ["N", 0.8333, 0.5, 0.3636], ["N", 0.0, 0.8333, 0.3636], ["N", 1.0, 0.3333, 0.3636], ["H", 0.3333, 1.0, 0.3418], ["H", 0.1667, 0.1667, 0.3418], ["H", 0.3333, 0.5, 0.3418], ["H", 0.5, 0.8333, 0.3418], ["H", 0.6667, 0.6667, 0.3418], ["H", 0.6667, 0.1667, 0.3418], ["H", 0.8333, 0.5, 0.3418], ["H", 0.0, 0.8333, 0.3418], ["H", 1.0, 0.3333, 0.3418], ["Ga", 0.0003, 0.5043, 0.9998], ["Ga", 0.1588, 0.8306, 0.9993], ["Ga", 0.9969, 0.9973, 0.9984], ["Ga", 0.1672, 0.3407, 0.9989], ["Ga", 0.3311, 0.6741, 0.0007], ["Ga", 0.3325, 0.1669, 0.0063], ["Ga", 0.4983, 0.4997, 0.0011], ["Ga", 0.6626, 0.8308, 0.9973], ["Ga", 0.5023, 0.003, 0.9995], ["Ga", 0.6695, 0.3356, 0.0018], ["Ga", 0.8302, 0.6672, 0.0001], ["Ga", 0.8302, 0.1645, 0.0002], ["N", 0.1643, 0.6705, 0.0152], ["N", 0.3297, 0.9975, 0.0128], ["N", 0.1646, 0.1693, 0.0123], ["N", 0.3335, 0.5055, 0.0136], ["N", 0.5025, 0.8376, 0.0134], ["N", 0.5001, 0.333, 0.0146], ["N", 0.6633, 0.6665, 0.0135], ["N", 0.8309, 0.9965, 0.0125], ["N", 0.6666, 0.1684, 0.0153], ["N", 0.8335, 0.5035, 0.0141], ["N", 0.9972, 0.8342, 0.0142], ["N", 0.9989, 0.334, 0.0128], ["Ga", 0.1662, 0.6671, 0.0557], ["Ga", 0.3328, 0.9973, 0.0556], ["Ga", 0.1641, 0.1668, 0.0554], ["Ga", 0.3332, 0.5012, 0.0552], ["Ga", 0.5012, 0.834, 0.0549], ["Ga", 0.5017, 0.3346, 0.0565], ["Ga", 0.6669, 0.6677, 0.055], ["Ga", 0.8323, 0.9987, 0.0545], ["Ga", 0.6669, 0.1666, 0.0558], ["Ga", 0.8343, 0.5014, 0.0554], ["Ga", 0.9997, 0.8332, 0.0552], ["Ga", 0.9995, 0.3336, 0.0548], ["N", 0.0, 0.5, 0.0691], ["N", 0.1667, 0.8333, 0.0691], ["N", 0.0, 0.0, 0.0691], ["N", 0.1667, 0.3333, 0.0691], ["N", 0.3333, 0.6667, 0.0691], ["N", 0.3333, 0.1667, 0.0691], ["N", 0.5, 0.5, 0.0691], ["N", 0.6667, 0.8333, 0.0691], ["N", 0.5, 0.0, 0.0691], ["N", 0.6667, 0.3333, 0.0691], ["N", 0.8333, 0.6667, 0.0691], ["N", 0.8333, 0.1667, 0.0691], ["Ga", 0.0, 0.5, 0.1109], ["Ga", 0.1667, 0.8333, 0.1109], ["Ga", 0.0, 0.0, 0.1109], ["Ga", 0.1667, 0.3333, 0.1109], ["Ga", 0.3333, 0.6667, 0.1109], ["Ga", 0.3333, 0.1667, 0.1109], ["Ga", 0.5, 0.5, 0.1109], ["Ga", 0.6667, 0.8333, 0.1109], ["Ga", 0.5, 0.0, 0.1109], ["Ga", 0.6667, 0.3333, 0.1109], ["Ga", 0.8333, 0.6667, 0.1109], ["Ga", 0.8333, 0.1667, 0.1109], ["N", 0.1667, 0.6667, 0.1246], ["N", 0.3333, 1.0, 0.1246], ["N", 0.1667, 0.1667, 0.1246], ["N", 0.3333, 0.5, 0.1246], ["N", 0.5, 0.8333, 0.1246], ["N", 0.5, 0.3333, 0.1246], ["N", 0.6667, 0.6667, 0.1246], ["N", 0.8333, 1.0, 0.1246], ["N", 0.6667, 0.1667, 0.1246], ["N", 0.8333, 0.5, 0.1246], ["N", 0.0, 0.8333, 0.1246], ["N", 1.0, 0.3333, 0.1246], ["Ga", 0.1667, 0.6667, 0.1664], ["Ga", 0.3333, 1.0, 0.1664], ["Ga", 0.1667, 0.1667, 0.1664], ["Ga", 0.3333, 0.5, 0.1664], ["Ga", 0.5, 0.8333, 0.1664], ["Ga", 0.5, 0.3333, 0.1664], ["Ga", 0.6667, 0.6667, 0.1664], ["Ga", 0.8333, 1.0, 0.1664], ["Ga", 0.6667, 0.1667, 0.1664], ["Ga", 0.8333, 0.5, 0.1664], ["Ga", 0.0, 0.8333, 0.1664], ["Ga", 1.0, 0.3333, 0.1664], ["N", 0.0, 0.5, 0.18], ["N", 0.1667, 0.8333, 0.18], ["N", 0.0, 0.0, 0.18], ["N", 0.1667, 0.3333, 0.18], ["N", 0.3333, 0.6667, 0.18], ["N", 0.3333, 0.1667, 0.18], ["N", 0.5, 0.5, 0.18], ["N", 0.6667, 0.8333, 0.18], ["N", 0.5, 0.0, 0.18], ["N", 0.6667, 0.3333, 0.18], ["N", 0.8333, 0.6667, 0.18], ["N", 0.8333, 0.1667, 0.18], ["Ga", 0.0, 0.5, 0.2218], ["Ga", 0.1667, 0.8333, 0.2218], ["Ga", 0.0, 0.0, 0.2218], ["Ga", 0.1667, 0.3333, 0.2218], ["Ga", 0.3333, 0.6667, 0.2218], ["Ga", 0.3333, 0.1667, 0.2218], ["Ga", 0.5, 0.5, 0.2218], ["Ga", 0.6667, 0.8333, 0.2218], ["Ga", 0.5, 0.0, 0.2218], ["Ga", 0.6667, 0.3333, 0.2218], ["Ga", 0.8333, 0.6667, 0.2218], ["Ga", 0.8333, 0.1667, 0.2218], ["N", 0.1667, 0.6667, 0.2355], ["N", 0.3333, 1.0, 0.2355], ["N", 0.1667, 0.1667, 0.2355], ["N", 0.3333, 0.5, 0.2355], ["N", 0.5, 0.8333, 0.2355], ["N", 0.5, 0.3333, 0.2355], ["N", 0.6667, 0.6667, 0.2355], ["N", 0.8333, 1.0, 0.2355], ["N", 0.6667, 0.1667, 0.2355], ["N", 0.8333, 0.5, 0.2355], ["N", 0.0, 0.8333, 0.2355], ["N", 1.0, 0.3333, 0.2355], ["H", 0.3333, 1.0, 0.2573], ["H", 0.1667, 0.1667, 0.2573], ["H", 0.3333, 0.5, 0.2573], ["H", 0.5, 0.8333, 0.2573], ["H", 0.6667, 0.6667, 0.2573], ["H", 0.6667, 0.1667, 0.2573], ["H", 0.8333, 0.5, 0.2573], ["H", 0.0, 0.8333, 0.2573], ["H", 1.0, 0.3333, 0.2573], ["O", 0.5288, 0.37, 0.862], ["Si", 0.6395, 0.4863, 0.8839], ["O", 0.6352, 0.7995, 0.9583], ["O", 0.0121, 0.821, 0.6777], ["O", 0.7125, 0.8402, 0.6361], ["O", 0.7831, 0.5075, 0.8159], ["O", 0.8139, 0.6191, 0.713], ["O", 0.6058, 0.3653, 0.7737], ["O", 0.5795, 0.1425, 0.6795], ["O", 0.4893, 0.52, 0.82], ["O", 0.8253, 0.8835, 0.694], ["O", 0.9932, 0.6774, 0.9159], ["Ta", 0.3973, 0.3318, 0.8307], ["Ta", 0.6, 0.7361, 0.9207], ["O", 0.2718, 0.2998, 0.797], ["O", 0.2496, 0.2859, 0.856], ["O", 0.0234, 0.1943, 0.9006], ["O", 0.4731, 0.7519, 0.8456], ["Si", 0.9612, 0.4107, 0.7], ["Si", 0.9049, 0.2793, 0.7634], ["O", 0.2548, 0.0373, 0.7602], ["Ta", 0.0779, 0.6937, 0.6638], ["O", 0.9656, 0.5847, 0.8589], ["Ta", 0.6739, 0.0444, 0.6709], ["O", 0.9994, 0.975, 0.9597], ["O", 0.0506, 0.817, 0.7376], ["Ta", 0.3952, 0.0065, 0.8915], ["Ta", 0.9411, 0.4921, 0.894], ["Si", 0.6611, 0.5494, 0.6994], ["O", 0.2208, 0.0284, 0.7028], ["O", 0.0444, 0.3118, 0.7803], ["O", 0.6302, 0.7866, 0.793], ["Si", 0.2095, 0.3917, 0.7836], ["O", 0.2665, 0.5355, 0.8007], ["O", 0.5397, 0.8534, 0.6794], ["O", 0.7735, 0.1005, 0.8746], ["O", 0.9372, 0.357, 0.7327], ["O", 0.0264, 0.5399, 0.9622], ["O", 0.9666, 0.3642, 0.8692], ["Ta", 0.3771, 0.4033, 0.7244], ["O", 0.7995, 0.7926, 0.9094], ["O", 0.5866, 0.8624, 0.8987], ["O", 0.3969, 0.6062, 0.9237], ["O", 0.7443, 0.4422, 0.8985], ["Si", 0.1563, 0.311, 0.6698], ["O", 0.7415, 0.856, 0.8549], ["O", 0.0149, 0.0414, 0.8552], ["O", 0.1711, 0.8633, 0.637], ["O", 0.2734, 0.4368, 0.7506], ["O", 0.0595, 0.3614, 0.6849], ["Ta", 0.456, 0.6754, 0.8104], ["Si", 0.886, 0.7098, 0.7418], ["O", 0.6857, 0.3387, 0.9627], ["Ta", 0.168, 0.682, 0.9388], ["O", 0.7937, 0.087, 0.7014], ["O", 0.3049, 0.3836, 0.6878], ["Si", 0.1409, 0.9866, 0.7342], ["Ta", 0.6009, 0.9403, 0.7777], ["O", 0.0315, 0.5788, 0.6973], ["O", 0.0375, 0.5548, 0.6373], ["O", 0.7884, 0.1304, 0.6392], ["O", 0.2893, 0.0781, 0.8768], ["Ta", 0.1573, 0.0197, 0.6638], ["O", 0.1848, 0.3531, 0.6372], ["Ta", 0.1556, 0.1449, 0.885], ["Ta", 0.44, 0.1746, 0.7723], ["O", 0.1989, 0.369, 0.9603], ["Si", 0.8634, 0.6181, 0.8404], ["Si", 0.7677, 0.4508, 0.7832], ["O", 0.6586, 0.6251, 0.6706], ["Ta", 0.6305, 0.9478, 0.8541], ["Ta", 0.3495, 0.4266, 0.936], ["O", 0.27, 0.7655, 0.6733], ["O", 0.9514, 0.7863, 0.8364], ["O", 0.6529, 0.3396, 0.639], ["O", 0.3123, 0.7132, 0.9639], ["O", 0.6006, 0.3853, 0.6923], ["O", 0.0967, 0.1467, 0.6751], ["O", 0.8187, 0.1088, 0.7605], ["O", 0.4043, 0.2665, 0.7381], ["O", 0.5648, 0.5413, 0.906], ["Ta", 0.6771, 0.1921, 0.943], ["O", 0.1263, 0.8236, 0.9596], ["O", 0.4197, 0.1875, 0.8122], ["O", 0.871, 0.6724, 0.6373], ["O", 0.4823, 0.4551, 0.9629], ["O", 0.2902, 0.8476, 0.9128], ["O", 0.8608, 0.5928, 0.7653], ["O", 0.6326, 0.887, 0.7415], ["O", 0.4734, 0.9785, 0.8595], ["O", 0.7996, 0.1471, 0.962], ["O", 0.5507, 0.1449, 0.9101], ["Ta", 0.8233, 0.7959, 0.659], ["O", 0.6694, 0.0188, 0.8171], ["O", 0.555, 0.5586, 0.7226], ["O", 0.1226, 0.5452, 0.9098], ["O", 0.9902, 0.9639, 0.6373], ["O", 0.3814, 0.6735, 0.6361], ["O", 0.52, 0.0462, 0.9619], ["O", 0.8186, 0.3533, 0.6819], ["O", 0.5343, 0.0781, 0.7681], ["O", 0.0336, 0.0502, 0.7357], ["O", 0.4869, 0.951, 0.6376], ["Si", 0.9062, 0.2288, 0.8895], ["O", 0.2905, 0.2639, 0.9141], ["Ta", 0.8288, 0.968, 0.7301], ["Ta", 0.9598, 0.8179, 0.9371], ["Ta", 0.8987, 0.8607, 0.8683], ["O", 0.8486, 0.2913, 0.9151], ["O", 0.8261, 0.3428, 0.7819], ["O", 0.8264, 0.6852, 0.9612], ["O", 0.0467, 0.946, 0.901], ["Si", 0.662, 0.3091, 0.672], ["O", 0.814, 0.8037, 0.7484], ["Si", 0.4126, 0.8029, 0.6563], ["O", 0.7489, 0.6196, 0.8632], ["O", 0.3035, 0.1425, 0.6399], ["O", 0.4191, 0.81, 0.7879]]}, "definitions": "The barrier for holes is the channel's valence edge less the insulator's, and that for electrons is the insulator's conduction edge less the channel's. By our own rule, the glass's valence edge passes over one filled level for every 20 anions, which in oxides usually puts it 0.2 to 0.7 eV under the highest, and with nitrogen can put it further. Its conduction edge passes over up to as many empty levels that are spread over fewer than ten atoms.", "run_times": ["r²SCAN and HSE06 on the channel's crystal (4 atoms): 11 s on 16 vCPUs (Intel Xeon).", "melt, quench and vibrations of the glass with PET-MAD, 6 runs (99 atoms): 1,942 to 2,043 s each on 4 vCPUs (AMD EPYC).", "r²SCAN relaxation of the glass in the DFT code, 6 runs (99 atoms): 217 to 488 s each on 16 vCPUs (AMD EPYC, Intel Xeon).", "levels of the glass in the DFT code, once with HSE06 and twice with dielectric-dependent PBE0, 6 runs (99 atoms): 219 to 528 s each on 16 vCPUs (AMD EPYC, Intel Xeon).", "melt and quench of the insulator on the channel with PET-MAD, 10 runs (286 atoms): 1,138 to 2,515 s each on 16 vCPUs (AMD EPYC).", "r²SCAN relaxation of the stack in the DFT code, 10 runs (376 atoms): 406 to 1,459 s each on 16 vCPUs (AMD EPYC, Intel Xeon)."]}